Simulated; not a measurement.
{"material": "amorphous SiO₂/largely crystalline HfO₂ with an oxide layer of 50% Nb and 50% P", "family": "dipole layers between amorphous silica and largely crystalline hafnia", "design": {"dopant": "P", "codopant": "Nb", "share": 50}, "added_cations_1e14_per_cm2": {"Nb": 3.63, "P": 3.63}, "method": "Learned potentials made this structure. NEP89 quenched the two films, and PET-MAD relaxed them, and then, with every mass set to 25 u, melted the middle of the stack at 5000 K, held it at 3200 K for 4.5 ps, cooled it to 1400 K in 9 ps and then to 100 K, and relaxed it. r²SCAN at 500 eV (PAW, Γ point, dipole correction) then relaxed it for up to 12 steps, towards 0.12 eV/Å. Atoms tagged 0 stayed where the potentials put them, and those tagged 2 moved as one body. The undoped stacks' and crystalline oxides' values were calculated beforehand in the DFT code, with the same PAW files. A threshold shift is the vacuum step of a blank, which is the same stack with a layer of HfO₂, less this stack's. In trials with P alone, no chain of bonds joined the silica to the hafnia in 3 of 16 cells. The shift of such a cell is that of two separate faces with the oxide between them, and not of a bonded gate stack.", "check_against_measurements": "This method missed its check: for six elements, differences between mean shifts were 0.32 V off, where 0.25 was allowed and predicting no change gives 0.44. That supports a large change's direction, and not its size. The other quantities are unchecked. No measured shift was compared for Nb. No measured shift was compared for P.", "limits": "There is no silicon channel, gate metal or fixed charge, and the layer was put at the interface by hand. The potentials have no explicit long-range electrostatics. PET-MAD's energies favour large dipoles more than r²SCAN's do, so it probably exaggerates differences between layers. The slab's free faces can set its gap. The melt's height is fixed by an assumed volume for each oxide, which the added thickness mostly repeats.", "note": "This is one small glass. Its step scatters from glass to glass by 0.6 to 1.2 V, depending on the layer, so only the mean of many is a prediction. A state's shares are as the DFT code divides it among the atoms, and another division would give other shares.", "zero_of_the_shifts": "The blank only adds HfO₂ to HfO₂, which should shift nothing, yet its vacuum step lies 0.26 ± 0.05 V from that of the stack with no layer, for an unknown cause. So the zero of these shifts is unsure by about that much, and those from the blank were mostly more negative than the measured ones.", "threshold_shift_of_all_cells_V": {"mean": -0.368, "standard_error": 0.099, "cells": 125, "mean_from_the_stack_with_no_layer": -0.098}, "r2SCAN": {"vacuum_step_hafnia_less_silica_eV": 0.611, "slab_gap_eV": 1.739, "highest_filled_state_shares": {"O": 0.97, "Si": 0.0, "Hf": 0.03, "P": 0.0, "Nb": 0.0}, "lowest_empty_state_shares": {"O": 0.31, "Si": 0.0, "Hf": 0.03, "P": 0.01, "Nb": 0.65}, "threshold_shift_V": -2.219, "largest_force_left_eV_per_angstrom": 0.11, "dopants": {"Nb": {"effective_coordination_number": 4.37, "oxygen_bond_angstrom": 1.907, "share_of_its_oxygens_on_Si": 0.17, "share_of_its_oxygens_on_Hf": 0.56}, "P": {"effective_coordination_number": 3.99, "oxygen_bond_angstrom": 1.549, "share_of_its_oxygens_on_Si": 0.0, "share_of_its_oxygens_on_Hf": 0.75}}, "Si_O_Si_bridges": 46, "oxygens_on_one_Si": 6, "O_O_bonds": 0}, "structure_from_the_learned_potentials": {"cell_angstrom": [10.5, 10.5, 30.0], "elements": "O O O Si O Si O Si O O O Si Si O Si O Si O O Si O O O Si Si O O O Si Si O Si O Si O Si O Si O Si O O Si O Si O O O O Si O O O O O O O O O O Si O Si O Si O O O O O Si O Hf Hf O Hf O O O O O O Hf O Hf Hf O Hf O Hf O O O O O Hf Hf Hf O O Hf O Hf O O O O Hf Hf O O O Hf O O O Hf O O Hf O O O Hf O O O O O O Hf O Hf O O O Hf O O Hf O O Hf O P Nb P O O O O O O O Nb O P O O O O Nb P O O Nb O O O O O O", "tags": "1110100110100011111010010000001110010101011001001011010100111100100011102221121221221211112211121112121211212121221211222122212121112122121212211111111111111111111111111111", "positions_angstrom": [[2.636, 5.599, 9.863], [7.76, 0.679, 16.48], [4.679, 0.509, 9.889], [3.048, 6.274, 8.459], [5.792, 6.045, 9.986], [3.704, 4.766, 5.993], [3.866, 1.414, 7.504], [5.431, 1.056, 11.228], [0.37, 8.942, 12.088], [5.513, 8.206, 5.379], [6.707, 4.759, 12.076], [8.765, 9.824, 6.312], [5.03, 0.634, 8.321], [2.208, 0.648, 5.555], [1.953, 9.001, 11.578], [6.176, 10.226, 11.867], [5.657, 7.324, 8.981], [8.316, 8.752, 11.479], [8.904, 1.826, 9.682], [8.962, 6.721, 6.503], [4.195, 5.573, 12.035], [8.94, 5.704, 7.782], [10.147, 10.12, 5.467], [2.714, 5.948, 11.426], [7.987, 1.631, 8.298], [7.657, 6.452, 5.532], [0.04, 3.918, 8.94], [5.44, 9.821, 7.429], [5.764, 9.775, 5.822], [8.961, 4.293, 8.579], [4.343, 1.744, 12.196], [6.714, 8.767, 11.343], [0.978, 1.424, 9.077], [3.611, 1.467, 5.904], [2.461, 5.691, 5.39], [5.693, 5.99, 11.601], [8.666, 0.412, 7.501], [10.008, 1.975, 12.812], [1.766, 6.825, 7.637], [0.918, 10.302, 9.099], [6.324, 6.992, 7.576], [8.056, 4.342, 9.941], [1.444, 4.503, 13.685], [6.371, 1.542, 8.371], [6.106, 6.777, 5.971], [9.292, 0.589, 12.13], [8.414, 3.063, 7.649], [5.112, 5.533, 5.568], [2.037, 9.676, 10.103], [1.471, 6.856, 6.028], [6.295, 8.579, 9.781], [10.016, 9.826, 9.793], [4.819, 0.511, 5.227], [1.538, 5.199, 12.218], [8.879, 8.308, 6.908], [6.481, 2.287, 10.934], [3.632, 4.993, 7.614], [3.628, 3.132, 5.581], [2.559, 7.531, 11.535], [0.284, 2.508, 11.391], [9.607, 9.716, 11.364], [6.148, 7.457, 12.154], [1.202, 9.896, 5.974], [1.726, 8.403, 5.494], [7.471, 3.522, 11.205], [1.096, 9.805, 7.578], [4.09, 7.516, 8.657], [7.354, 10.024, 5.495], [8.538, 3.195, 12.403], [2.842, 3.62, 13.737], [10.472, 2.46, 9.808], [10.402, 6.494, 5.761], [4.13, 9.53, 24.339], [9.387, 9.525, 24.351], [5.277, 0.777, 24.773], [2.077, 10.313, 14.474], [9.645, 3.919, 20.85], [0.35, 2.525, 22.955], [3.523, 1.163, 14.855], [5.602, 6.029, 22.954], [5.273, 4.28, 24.768], [10.082, 9.541, 18.026], [4.126, 6.026, 24.338], [8.133, 2.525, 22.768], [10.386, 3.241, 19.079], [1.468, 0.777, 23.237], [6.958, 4.402, 21.07], [0.173, 2.152, 15.675], [0.062, 3.559, 13.771], [8.325, 5.916, 20.603], [0.353, 9.527, 22.956], [8.128, 6.029, 22.768], [9.359, 1.486, 19.88], [7.612, 6.806, 18.755], [1.734, 7.118, 17.728], [1.462, 7.776, 23.233], [8.254, 4.67, 13.916], [1.481, 6.273, 19.63], [10.211, 6.597, 20.256], [2.836, 0.782, 24.712], [8.719, 0.428, 18.296], [0.03, 7.771, 24.766], [1.347, 9.133, 17.28], [5.272, 7.777, 24.77], [2.617, 9.518, 18.778], [6.912, 2.088, 18.813], [8.091, 0.777, 24.73], [8.093, 5.47, 17.268], [4.127, 2.526, 24.341], [9.764, 2.093, 17.46], [2.876, 6.024, 22.75], [2.528, 4.536, 20.356], [1.464, 4.275, 23.234], [2.881, 9.538, 22.751], [5.054, 3.54, 15.449], [5.608, 9.53, 22.96], [7.914, 2.706, 20.704], [6.412, 5.449, 14.64], [2.833, 4.278, 24.707], [9.384, 2.523, 24.351], [0.348, 6.024, 22.951], [1.534, 3.407, 16.162], [8.087, 7.778, 24.724], [6.718, 4.278, 23.25], [0.03, 4.274, 24.769], [4.195, 2.478, 19.72], [2.88, 2.525, 22.75], [6.957, 7.5, 21.053], [2.834, 7.779, 24.702], [8.542, 4.347, 18.773], [6.2, 8.136, 19.313], [0.811, 1.19, 13.721], [9.382, 6.023, 24.35], [7.042, 9.963, 19.058], [8.086, 4.276, 24.724], [8.136, 9.535, 22.768], [2.163, 5.219, 16.66], [0.034, 0.774, 24.771], [9.162, 6.38, 13.575], [6.722, 0.778, 23.254], [3.375, 4.19, 18.07], [5.607, 2.527, 22.96], [6.717, 7.778, 23.251], [9.017, 1.676, 14.344], [3.392, 8.672, 19.818], [9.615, 7.829, 14.726], [3.003, 3.421, 19.348], [8.444, 9.244, 14.398], [6.291, 1.783, 14.001], [5.713, 9.98, 15.299], [1.784, 2.482, 19.212], [8.73, 4.287, 15.735], [9.087, 7.077, 16.272], [1.36, 5.646, 14.831], [4.334, 2.459, 13.973], [3.399, 9.355, 16.096], [5.386, 5.018, 15.737], [2.769, 9.763, 12.718], [0.832, 8.627, 15.148], [4.572, 9.606, 20.246], [6.145, 5.109, 17.07], [5.566, 1.022, 19.406], [4.882, 9.648, 16.566], [4.065, 5.767, 15.821], [6.472, 1.126, 21.071], [7.428, 0.486, 14.74], [1.161, 0.46, 16.255], [4.193, 7.435, 19.328], [0.745, 4.904, 18.252], [4.885, 0.352, 17.582], [2.266, 8.014, 20.669], [5.515, 8.462, 17.273]]}, "structure_after_r2SCAN": {"cell_angstrom": [10.5, 10.5, 30.0], "elements": "O O O Si O Si O Si O O O Si Si O Si O Si O O Si O O O Si Si O O O Si Si O Si O Si O Si O Si O Si O O Si O Si O O O O Si O O O O O O O O O O Si O Si O Si O O O O O Si O Hf Hf O Hf O O O O O O Hf O Hf Hf O Hf O Hf O O O O O Hf Hf Hf O O Hf O Hf O O O O Hf Hf O O O Hf O O O Hf O O Hf O O O Hf O O O O O O Hf O Hf O O O Hf O O Hf O O Hf O P Nb P O O O O O O O Nb O P O O O O Nb P O O Nb O O O O O O", "tags": "1110100110100011111010010000001110010101011001001011010100111100100011102221121221221211112211121112121211212121221211222122212121112122121212211111111111111111111111111111", "positions_angstrom": [[2.627, 5.624, 9.864], [7.733, 0.804, 16.463], [4.658, 0.536, 9.881], [3.048, 6.274, 8.459], [5.786, 6.067, 9.984], [3.704, 4.766, 5.993], [3.866, 1.414, 7.504], [5.388, 1.106, 11.229], [0.342, 8.976, 12.081], [5.513, 8.206, 5.379], [6.675, 4.792, 12.058], [8.765, 9.824, 6.312], [5.03, 0.634, 8.321], [2.208, 0.648, 5.555], [1.93, 9.04, 11.589], [6.127, 10.264, 11.854], [5.658, 7.339, 8.981], [8.283, 8.807, 11.464], [8.902, 1.828, 9.674], [8.962, 6.721, 6.503], [4.171, 5.615, 12.031], [8.94, 5.704, 7.782], [10.147, 10.12, 5.467], [2.69, 5.994, 11.426], [7.987, 1.631, 8.298], [7.657, 6.452, 5.532], [0.04, 3.918, 8.94], [5.44, 9.821, 7.429], [5.764, 9.775, 5.822], [8.961, 4.293, 8.579], [4.297, 1.813, 12.171], [6.683, 8.813, 11.335], [0.972, 1.43, 9.077], [3.611, 1.467, 5.904], [2.461, 5.691, 5.39], [5.669, 6.028, 11.601], [8.666, 0.412, 7.501], [9.956, 2.044, 12.807], [1.766, 6.825, 7.637], [0.904, 10.31, 9.099], [6.324, 6.992, 7.576], [8.04, 4.356, 9.926], [1.394, 4.607, 13.683], [6.371, 1.542, 8.371], [6.106, 6.777, 5.971], [9.272, 0.636, 12.118], [8.414, 3.063, 7.649], [5.112, 5.533, 5.568], [2.022, 9.691, 10.1], [1.471, 6.856, 6.028], [6.286, 8.609, 9.764], [9.999, 9.845, 9.785], [4.819, 0.511, 5.227], [1.492, 5.269, 12.196], [8.879, 8.308, 6.908], [6.459, 2.315, 10.917], [3.632, 4.993, 7.614], [3.628, 3.132, 5.581], [2.555, 7.578, 11.534], [0.266, 2.55, 11.387], [9.584, 9.759, 11.36], [6.112, 7.504, 12.139], [1.202, 9.896, 5.974], [1.726, 8.403, 5.494], [7.439, 3.557, 11.197], [1.096, 9.805, 7.578], [4.09, 7.516, 8.657], [7.354, 10.024, 5.495], [8.525, 3.24, 12.365], [2.776, 3.704, 13.736], [10.468, 2.468, 9.811], [10.402, 6.494, 5.761], [4.121, 9.837, 24.303], [9.378, 9.832, 24.316], [5.268, 1.084, 24.737], [2.029, 10.415, 14.468], [9.637, 4.167, 20.783], [0.341, 2.832, 22.919], [3.492, 1.264, 14.829], [5.593, 6.336, 22.918], [5.264, 4.587, 24.733], [10.022, 9.734, 18.032], [4.117, 6.334, 24.303], [8.124, 2.832, 22.732], [10.355, 3.442, 19.038], [1.459, 1.084, 23.201], [6.96, 4.693, 21.011], [0.126, 2.284, 15.669], [0.001, 3.679, 13.752], [8.297, 6.218, 20.609], [0.344, 9.834, 22.92], [8.119, 6.336, 22.732], [9.309, 1.716, 19.871], [7.518, 6.991, 18.725], [1.706, 7.31, 17.699], [1.453, 8.083, 23.197], [8.257, 4.723, 13.919], [1.463, 6.496, 19.632], [10.179, 6.848, 20.181], [2.827, 1.089, 24.676], [8.668, 0.626, 18.324], [0.021, 8.078, 24.731], [1.281, 9.308, 17.293], [5.263, 8.084, 24.734], [2.534, 9.73, 18.781], [6.89, 2.276, 18.743], [8.082, 1.084, 24.694], [8.008, 5.643, 17.268], [4.118, 2.834, 24.305], [9.727, 2.243, 17.443], [2.866, 6.33, 22.714], [2.535, 4.762, 20.307], [1.455, 4.582, 23.198], [2.872, 9.845, 22.716], [4.992, 3.652, 15.425], [5.599, 9.837, 22.924], [7.895, 2.983, 20.682], [6.375, 5.524, 14.59], [2.824, 4.585, 24.672], [9.375, 2.83, 24.315], [0.338, 6.331, 22.915], [1.436, 3.59, 16.149], [8.078, 8.085, 24.689], [6.709, 4.585, 23.214], [0.02, 4.581, 24.733], [4.179, 2.709, 19.676], [2.871, 2.832, 22.715], [6.949, 7.797, 21.012], [2.824, 8.086, 24.666], [8.514, 4.498, 18.696], [6.124, 8.341, 19.296], [0.77, 1.293, 13.699], [9.373, 6.33, 24.314], [6.975, 10.162, 19.045], [8.077, 4.583, 24.688], [8.127, 9.842, 22.733], [2.11, 5.398, 16.645], [0.025, 1.081, 24.736], [9.108, 6.464, 13.597], [6.713, 1.085, 23.218], [3.341, 4.38, 18.01], [5.598, 2.834, 22.925], [6.708, 8.085, 23.215], [8.973, 1.79, 14.322], [3.321, 8.916, 19.837], [9.58, 7.941, 14.713], [2.978, 3.635, 19.307], [8.401, 9.35, 14.394], [6.252, 1.905, 13.977], [5.662, 10.131, 15.287], [1.762, 2.696, 19.187], [8.691, 4.432, 15.745], [9.073, 7.227, 16.274], [1.313, 5.794, 14.785], [4.292, 2.562, 13.95], [3.344, 9.505, 16.082], [5.334, 5.135, 15.688], [2.728, 9.833, 12.716], [0.784, 8.753, 15.14], [4.501, 9.856, 20.225], [6.074, 5.251, 17.027], [5.543, 1.243, 19.381], [4.816, 9.812, 16.558], [4.02, 5.895, 15.731], [6.43, 1.396, 21.029], [7.372, 0.59, 14.744], [1.122, 0.608, 16.224], [4.11, 7.664, 19.361], [0.74, 5.114, 18.248], [4.829, 0.523, 17.543], [2.188, 8.268, 20.684], [5.445, 8.615, 17.249]]}, "run_times": ["melt and quench of 2 cells with the learned potential PET-MAD, 64 runs (172 atoms): 2,159 to 6,848 s each on 4 vCPUs (AMD EPYC, Intel Xeon).", "r²SCAN relaxation, 127 runs (172 atoms): 137 to 785 s each on 16 vCPUs (AMD EPYC, Intel Xeon).", "HSE06 single point, 4 runs (172 atoms): 536 to 922 s each on 16 vCPUs (AMD EPYC, Intel Xeon)."]}